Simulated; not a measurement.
{"subject": "A step of wet etching: the Si–N bond of Si(NH₂)₂F–NHSiH₃, attacked in water by F⁻, with no further water molecules", "context": "The cluster is a free molecule that stands for one site of silicon nitride, with no lattice to hold it. The etchant is met in ammonium fluoride and buffered HF. Clusters and etchants are crossed systematically, so this needn't be a workable etch, and one step's rate isn't a film's etch rate.", "cluster_smiles": "N[Si:1](N)(F)[NH:2][SiH3]", "etchant_smiles": "[F-:3]", "numbered_atoms": "1 is the centre, 2 leaves it, and 3 or an atom like it attacks. Protons on N, O, S and halogens are free to move, so the names are of the starting forms.", "total_charge": -1, "method": {"search": "A learned potential (OrbMol-v2), with a correction for the solvent that we fitted to DFT, searched at random for the complexes, intermediates and saddles, with protons passing directly or by way of the other molecules. It kept only paths on which the named etchant breaks the named bond, though a water may bind the centre too, and which leave the cluster's other bonds whole. So an attack by another of the molecules, on another bond or on a capping group may be faster. Most of that search ran on a quicker network that we taught to copy the potential, which then refined the lowest. All structures are closed shells, so no path by way of radicals, or of the solid's own electrons and holes, was searched.", "structures_and_vibrations": "B3LYP-D4 in PySCF, in a C-PCM continuum of water with SMD's radii (but at least 2 Å for metals), then converged the lowest candidates, followed each saddle downhill to both its ends by relaxations in short steps, and gave the vibrations, by differences of its forces. Its basis is def2-SVP on H to F, and def2-TZVP on heavier atoms without the main groups' f functions, with diffuse functions on N, chalcogens and halogens. Every structure, vibration and energy here is from DFT or beyond. ", "energies": "Final energies are single points by PySCF, in the def2-TZVPD basis with density fitting, in SMD's continuum of water at 25 °C, with SMD18's radii for Br and I and at least 2 Å for each metal. Elements past Kr have def2's scalar-relativistic core potentials, and there is no other relativity, no spin–orbit coupling and no counterpoise correction. The second continuum is C-PCM, with 1.2 times the van der Waals radii (1.32 Å for H, and at least 2.4 Å for metals) and no surface tensions. The values in a vacuum are on the same structures. There most ions with two or more negative charges don't bind their last electrons, which only the basis holds in. CCSD(T) is a composite estimate of its basis limit in a vacuum, with ωB97M-V's solvation energy added: Hartree–Fock in quadruple zeta, MP2's correlation extrapolated from triple and quadruple zeta (both by PySCF), and Psi4's DLPNO-CCSD(T) less its local MP2 in triple zeta, with its normal cut-offs, but for a tight one on pairs and looser ones on triples. The bases are jun-cc-pV(n+d)Z for H, B to F and Al to Cl, cc-pwCVnZ for the d block, and aug-cc-pwCVnZ less its highest diffuse shell for the heavier p block, with core potentials from Cu on. The d block's outer cores and the heavier p block's d shells are correlated, and other cores are frozen. On 14 small reactions of ours, the local approximation was 0.014 eV (0.6% of their mean size) from canonical CCSD(T) on average, and at most 0.04 eV (3%), and bound every complex a little too weakly. ωB97M-V was repeated in def2-QZVPPD, as a check of the basis. Psi4 repeated ωB97M-V as a second code, with PCMSolver's IEF-PCM on the same spheres, in the median of five tilings. It began from PySCF's orbitals in a small basis, and took from PySCF SMD's surface tensions and any core potentials' integrals.", "charges_and_bond_orders": "Charges, Wiberg's bond orders (both in intrinsic atomic orbitals) and frontier levels are ωB97M-V's in SMD. Atoms are numbered by their lines in that point's own structure, and angles are in degrees.", "free_energies": "A free energy adds to each method's energy the zero-point and thermal terms of a rigid rotor and harmonic oscillator, with Grimme's free-rotor entropy for soft modes, at 1 mol/L. Each state is the lowest arrangement that was found for it, with no symmetry number or entropy of conformers, so values are for one bond. Changes of conformer and of hydrogen bonds, the moves of protons away from an intermediate's centre or within the reactants' and products' complexes, and a metal's uptake of water are all taken to be fast.", "barriers_and_rates": "The barrier is the largest rise in free energy along the path, from the separate reactants, their complex, or any intermediate that is reached before that rise's top. B3LYP-D4, with estimated thermal terms, judges which minima off the path are so reached. But where such a minimum seemed deep enough to raise the barrier, and its way in lay within about 30 kJ/mol of that top, ωB97M-V at 25 °C settles it for all methods. Every method's barrier is along the path that is lowest by ωB97M-V, which needn't be its own lowest. Rates are Eyring's, with no tunnelling or recrossing. The continuum is that of pure water at 25 °C at every temperature, which is a rough stand-in for a hot or concentrated bath, and its own entropy is counted in the energy. Bringing molecules together costs a gas's entropy here, so a barrier from the separate reactants probably grows too fast with temperature, by roughly 15 kJ/mol in 100 K, and these rates give no reliable activation energy."}, "known_errors": "These calculations missed their check against measurements, in every method. On 31 measured rates of molecules in water, ωB97M-V's barriers are 13 kJ/mol (17%) off on average, which is over a hundredfold in rate. It orders 49 of 53 clearly different pairs of molecules' rates rightly, but its differences are about as far off as the measured ones are large. Against 19 etch rates of Si, Ge and their compounds, each taken as one site's barrier, it's 27 kJ/mol (30%) off, and orders only 16 of 21 clear pairs rightly, so it doesn't predict selectivities. Its 22 activation energies are 30 kJ/mol (51%) too low on average. No molecule tested an oxidation, fluoride's attack on Si, or any bond of Si or Ge but Si–O, and nothing tested HfO₂, ZrO₂, a low-k film or any III–V compound but AlN. For Si–N bonds, ωB97M-V's barriers are 38 kJ/mol (40%) too low on average against six etch rates of silicon nitride, and they wrongly make it faster than silica in dilute HF. The continuum alone hydrates a small ion too weakly, so with few waters the separate reactants lie too high, by tens of kJ/mol where there are none, and the levels above them are too low. The barrier can still be much higher, with so little water to carry a proton or hydrate the group that leaves. In our own tests, three new searches in place of the one, with an earlier and less thorough way of following them up, moved 102 barriers by 4 kJ/mol (6%) on average, 13 of them by over 10, and by at most 26. Converging and vibrating the structures again in a triple-zeta basis on every atom moved 21 smaller cases' barriers by 1.2 kJ/mol (1.4%) on average, and by at most 4. The forces leave out the grid's response. Adding it, on a finer grid, moved 34 structures' free energies by 0.3 kJ/mol on average (0.4% of a typical barrier), and by at most 3.", "separate_reactants": {"about": "The zero of every level is the cluster alone at 1 mol/L, and the etchant together with its waters at 1 mol/L, each in the continuum.", "cluster": {"centre": "Si2", "centre's_charge": 1.85, "centre's_neighbours": [{"atoms": "Si2–N5", "group": "NH(Si), which leaves", "length_ang": 1.715, "bond_order": 0.76, "charge": -1.21, "hydrogen_bonds_accepted": 0}, {"atoms": "Si2–N1", "group": "NH₂", "length_ang": 1.704, "bond_order": 0.82, "charge": -1.06, "hydrogen_bonds_accepted": 0, "angle_from_the_leaving_atom": 121}, {"atoms": "Si2–N3", "group": "NH₂", "length_ang": 1.691, "bond_order": 0.86, "charge": -1.05, "hydrogen_bonds_accepted": 0, "angle_from_the_leaving_atom": 106}, {"atoms": "Si2–F4", "group": "F", "length_ang": 1.635, "bond_order": 0.59, "charge": -0.6, "hydrogen_bonds_accepted": 0, "angle_from_the_leaving_atom": 104}], "highest_filled_eV": -9.524, "lowest_empty_eV": 0.815}, "etchant_with_its_waters": {"molecules": "F⁻", "highest_filled_eV": -10.196}}, "mechanism": "associative: the centre takes a new group, and the bond breaks afterwards", "lowest_path_found": [{"point": "the reactants' complex", "molecules": "Si₂H₈N₃F + F⁻", "free_energy_at_25_C_kJ_per_mol": {"ωB97M-V": -3.4, "PBE0-D3(BJ)": -5.1, "r²SCAN-D4": -10.3, "LC-ωPBE-D3(BJ)": 0.8, "CCSD(T)": -4.4, "ωB97M-V in C-PCM": -4.0}, "energy_without_thermal_terms_by_ωB97M-V_kJ_per_mol": -26.7, "centre": "Si2", "centre's_charge": 1.84, "centre's_neighbours": [{"atoms": "Si2–N5", "group": "NH(Si), which leaves", "length_ang": 1.702, "bond_order": 0.8, "charge": -1.25, "hydrogen_bonds_accepted": 0}, {"atoms": "Si2–N1", "group": "NH₂", "length_ang": 1.695, "bond_order": 0.86, "charge": -1.06, "hydrogen_bonds_accepted": 0, "angle_from_the_leaving_atom": 110}, {"atoms": "Si2–N3", "group": "NH₂", "length_ang": 1.709, "bond_order": 0.82, "charge": -1.06, "hydrogen_bonds_accepted": 0, "angle_from_the_leaving_atom": 121}, {"atoms": "Si2–F4", "group": "F", "length_ang": 1.644, "bond_order": 0.57, "charge": -0.61, "hydrogen_bonds_accepted": 0, "angle_from_the_leaving_atom": 102}]}, {"point": "saddle 1", "what": "Between the two ends of its descents, Si2–F7 forms.", "unstable_mode_per_cm": "107i", "that_mode_mostly_changes": ["Si2–F7"], "free_energy_at_25_C_kJ_per_mol": {"ωB97M-V": 12.2, "PBE0-D3(BJ)": 17.9, "r²SCAN-D4": 8.3, "LC-ωPBE-D3(BJ)": 21.6, "CCSD(T)": 13.7, "ωB97M-V in C-PCM": 11.8}, "energy_without_thermal_terms_by_ωB97M-V_kJ_per_mol": -14.2, "centre": "Si2", "centre's_charge": 1.83, "centre's_neighbours": [{"atoms": "Si2–N5", "group": "NH(Si), which leaves", "length_ang": 1.717, "bond_order": 0.76, "charge": -1.21, "hydrogen_bonds_accepted": 0}, {"atoms": "Si2–N1", "group": "NH₂", "length_ang": 1.714, "bond_order": 0.81, "charge": -1.06, "hydrogen_bonds_accepted": 0, "angle_from_the_leaving_atom": 113}, {"atoms": "Si2–N3", "group": "NH₂", "length_ang": 1.711, "bond_order": 0.82, "charge": -1.06, "hydrogen_bonds_accepted": 0, "angle_from_the_leaving_atom": 125}, {"atoms": "Si2–F4", "group": "F", "length_ang": 1.667, "bond_order": 0.53, "charge": -0.63, "hydrogen_bonds_accepted": 0, "angle_from_the_leaving_atom": 98}, {"atoms": "Si2–F7", "group": "F", "length_ang": 2.57, "bond_order": 0.11, "charge": -0.89, "hydrogen_bonds_accepted": 0, "angle_from_the_leaving_atom": 75}]}, {"point": "intermediate 1", "what": "an adduct", "molecules": "Si₂H₈N₃F₂⁻", "free_energy_at_25_C_kJ_per_mol": {"ωB97M-V": -56.9, "PBE0-D3(BJ)": -49.9, "r²SCAN-D4": -63.1, "LC-ωPBE-D3(BJ)": -45.9, "CCSD(T)": -61.5, "ωB97M-V in C-PCM": -59.1}, "energy_without_thermal_terms_by_ωB97M-V_kJ_per_mol": -92.3, "centre": "Si2", "centre's_charge": 1.82, "centre's_neighbours": [{"atoms": "Si2–N5", "group": "NH(Si), which leaves", "length_ang": 1.759, "bond_order": 0.69, "charge": -1.2, "hydrogen_bonds_accepted": 0}, {"atoms": "Si2–N1", "group": "NH₂", "length_ang": 1.746, "bond_order": 0.75, "charge": -1.06, "hydrogen_bonds_accepted": 0, "angle_from_the_leaving_atom": 118}, {"atoms": "Si2–N3", "group": "NH₂", "length_ang": 1.747, "bond_order": 0.75, "charge": -1.06, "hydrogen_bonds_accepted": 0, "angle_from_the_leaving_atom": 120}, {"atoms": "Si2–F4", "group": "F", "length_ang": 1.75, "bond_order": 0.45, "charge": -0.69, "hydrogen_bonds_accepted": 0, "angle_from_the_leaving_atom": 91}, {"atoms": "Si2–F7", "group": "F", "length_ang": 1.767, "bond_order": 0.42, "charge": -0.67, "hydrogen_bonds_accepted": 0, "angle_from_the_leaving_atom": 88}]}, {"point": "saddle 2", "what": "Between the two ends of its descents, Si2–N5 breaks.", "unstable_mode_per_cm": "96i", "that_mode_mostly_changes": ["Si2–N5"], "free_energy_at_25_C_kJ_per_mol": {"ωB97M-V": 70.0, "PBE0-D3(BJ)": 71.6, "r²SCAN-D4": 58.0, "LC-ωPBE-D3(BJ)": 90.7, "CCSD(T)": 63.1, "ωB97M-V in C-PCM": 66.5}, "energy_without_thermal_terms_by_ωB97M-V_kJ_per_mol": 51.0, "centre": "Si2", "centre's_charge": 1.94, "centre's_neighbours": [{"atoms": "Si2–N5", "group": "NH(Si), which leaves", "length_ang": 3.1, "bond_order": 0.06, "charge": -1.31, "hydrogen_bonds_accepted": 1}, {"atoms": "Si2–N1", "group": "NH₂", "length_ang": 1.688, "bond_order": 0.85, "charge": -1.09, "hydrogen_bonds_accepted": 0, "angle_from_the_leaving_atom": 66}, {"atoms": "Si2–N3", "group": "NH₂", "length_ang": 1.693, "bond_order": 0.83, "charge": -1.06, "hydrogen_bonds_accepted": 0, "angle_from_the_leaving_atom": 80}, {"atoms": "Si2–F4", "group": "F", "length_ang": 1.624, "bond_order": 0.6, "charge": -0.6, "hydrogen_bonds_accepted": 0, "angle_from_the_leaving_atom": 82}, {"atoms": "Si2–F7", "group": "F", "length_ang": 1.626, "bond_order": 0.6, "charge": -0.6, "hydrogen_bonds_accepted": 0, "angle_from_the_leaving_atom": 173}]}, {"point": "the products' complex", "molecules": "SiH₃N₂F₂⁻ + SiH₅N", "free_energy_at_25_C_kJ_per_mol": {"ωB97M-V": 41.1, "PBE0-D3(BJ)": 42.6, "r²SCAN-D4": 32.0, "LC-ωPBE-D3(BJ)": 58.9, "CCSD(T)": 34.2, "ωB97M-V in C-PCM": 38.0}, "energy_without_thermal_terms_by_ωB97M-V_kJ_per_mol": 22.5, "centre": "Si2", "centre's_charge": 1.82, "centre's_neighbours": [{"atoms": "Si2–N5", "group": "NH₂(Si), which leaves", "length_ang": 3.909, "bond_order": 0, "charge": -1.07, "hydrogen_bonds_accepted": 0}, {"atoms": "Si2–N1", "group": "NH₂", "length_ang": 1.709, "bond_order": 0.79, "charge": -1.07, "hydrogen_bonds_accepted": 0}, {"atoms": "Si2–N3", "group": "NH", "length_ang": 1.631, "bond_order": 1.21, "charge": -1.32, "hydrogen_bonds_accepted": 1}, {"atoms": "Si2–F4", "group": "F", "length_ang": 1.653, "bond_order": 0.55, "charge": -0.62, "hydrogen_bonds_accepted": 0}, {"atoms": "Si2–F7", "group": "F", "length_ang": 1.658, "bond_order": 0.55, "charge": -0.62, "hydrogen_bonds_accepted": 0}]}], "barrier": {"at_25_C_kJ_per_mol": {"ωB97M-V": 127.0, "PBE0-D3(BJ)": 121.6, "r²SCAN-D4": 121.1, "LC-ωPBE-D3(BJ)": 136.6, "CCSD(T)": 124.6, "ωB97M-V in C-PCM": 125.6}, "range_over_the_methods_kJ_per_mol": 15.5, "that_range_as_percent_of_ωB97M-V's_barrier": 12, "by_ωB97M-V_it_runs": "from intermediate 1 to saddle 2", "its_parts_by_ωB97M-V_kJ_per_mol": {"energy_in_a_vacuum": 128.3, "the_continuum": 15.0, "zero_point_energy": -11.3, "thermal_enthalpy": 1.9, "minus_T_times_entropy": -6.9}, "the_same_rise_by_the_structures'_B3LYP-D4_kJ_per_mol": 128.2, "the_same_rise_in_repeats_kJ_per_mol": {"ωB97M-V/def2-QZVPPD": 123.9, "ωB97M-V by Psi4": 127.0}}, "rates": [{"celsius": 25, "barrier_by_ωB97M-V_kJ_per_mol": 127.0, "log10_of_the_rate_per_second_with_1_mol_per_L_of_etchant": {"ωB97M-V": -9.5, "PBE0-D3(BJ)": -8.5, "r²SCAN-D4": -8.4, "LC-ωPBE-D3(BJ)": -11.1, "CCSD(T)": -9.0, "ωB97M-V in C-PCM": -9.2}, "log10_of_the_dilute_rate_constant_from_the_separate_reactants_by_ωB97M-V_L_per_mol_s": 0.5}, {"celsius": 80, "barrier_by_ωB97M-V_kJ_per_mol": 126.3, "log10_of_the_rate_per_second_with_1_mol_per_L_of_etchant": {"ωB97M-V": -5.8, "PBE0-D3(BJ)": -5.0, "r²SCAN-D4": -4.9, "LC-ωPBE-D3(BJ)": -7.2, "CCSD(T)": -5.5, "ωB97M-V in C-PCM": -5.6}}], "net_reaction": {"about": "That bond's reaction with the neutral reagent, between separate molecules in the continuum with no explicit water, each at 1 mol/L but for water, which is pure. Against eight measured equilibria, ωB97M-V's net reactions are 28 kJ/mol (109%) too favourable for the four in which HF replaces a borate's OH, and 6 (47%) off on average for the rest. Against the NBS tables (Wagman et al., J. Phys. Chem. Ref. Data 11, Suppl. 2, 1982), ωB97M-V in SMD hydrates a lone HF 14 kJ/mol (43%) too weakly, and a water 4 kJ/mol (16%) too strongly, which by itself makes the side with HF too high.", "smiles": "F + N[Si](N)(F)N[SiH3] >> N[SiH3] + N[Si](N)(F)F", "free_energy_at_25_C_kJ_per_mol": {"ωB97M-V": -77.1, "PBE0-D3(BJ)": -72.6, "r²SCAN-D4": -81.5, "LC-ωPBE-D3(BJ)": -72.2, "CCSD(T)": -76.4, "ωB97M-V in C-PCM": -78.3}, "energy_without_thermal_terms_by_ωB97M-V_kJ_per_mol": -70.9}, "starts_in_the_search": 10024, "series": ["Si–NHSiH₃, with NH₂ or F on the centre, in which what changes is the number of F groups on the centre", "Si(NH₂)₂F–NHSiH₃ with each etchant"], "structures_ang": {"the separate cluster": ["N 1.978 -0.869 -0.623", "Si 0.960 0.347 0.002", "N 0.680 -0.005 1.632", "F 1.819 1.703 -0.305", "N -0.572 0.676 -0.695", "Si -2.114 -0.007 -0.296", "H 1.685 -1.843 -0.571", "H 2.507 -0.700 -1.476", "H 1.382 -0.459 2.212", "H -0.009 0.494 2.191", "H -0.570 1.290 -1.511", "H -3.070 0.368 -1.366", "H -2.635 0.493 1.004", "H -2.042 -1.488 -0.196"], "the reactants' complex": ["N -1.605 -1.486 0.161", "Si -0.894 0.009 -0.199", "N -1.897 1.205 0.496", "F -0.924 0.402 -1.796", "N 0.775 -0.042 0.128", "Si 2.104 0.325 -0.898", "F 1.424 -0.715 2.639", "H -1.087 -2.357 0.092", "H -2.611 -1.634 0.147", "H -1.738 2.187 0.279", "H -2.193 1.100 1.464", "H 1.036 -0.309 1.120", "H 3.357 0.154 -0.118", "H 2.180 -0.561 -2.093", "H 2.075 1.720 -1.421"], "saddle 1": ["N 0.951 -0.785 -1.784", "Si -0.250 -0.250 -0.684", "N -1.746 -1.054 -0.895", "F -0.694 1.260 -1.233", "N 0.399 0.225 0.834", "Si 0.566 1.785 1.539", "F 0.119 -2.453 0.587", "H 1.881 -0.966 -1.411", "H 0.697 -1.518 -2.443", "H -2.604 -0.510 -0.833", "H -1.826 -1.941 -0.402", "H 0.618 -0.597 1.401", "H 1.391 2.697 0.703", "H -0.733 2.479 1.762", "H 1.231 1.627 2.859"], "intermediate 1": ["N 1.653 -1.273 -0.712", "Si 0.679 -0.248 0.313", "N 1.414 0.921 1.383", "F 0.718 -1.457 1.577", "N -1.072 -0.378 0.207", "Si -2.104 0.480 -0.854", "F 0.619 0.965 -0.970", "H 2.148 -0.857 -1.496", "H 2.204 -2.013 -0.286", "H 1.380 0.762 2.386", "H 1.323 1.911 1.169", "H -1.517 -1.039 0.840", "H -1.854 0.231 -2.302", "H -3.503 0.034 -0.583", "H -2.090 1.960 -0.674"], "saddle 2": ["N -1.388 1.304 0.485", "Si -0.883 1.183 -1.121", "N 0.732 0.868 -1.518", "F -1.919 0.201 -1.894", "N -0.382 -1.363 0.576", "Si 1.053 -1.529 1.423", "F -1.185 2.609 -1.840", "H -1.073 2.103 1.033", "H -1.172 0.396 0.940", "H 1.123 -0.009 -1.180", "H 1.086 1.107 -2.443", "H -0.821 -2.241 0.285", "H 1.049 -2.350 2.695", "H 2.252 -2.104 0.696", "H 1.525 -0.175 1.865"], "the products' complex": ["N 0.395 1.636 -0.479", "Si 0.864 0.641 -1.787", "N 0.894 -0.947 -1.414", "F -0.151 1.147 -2.988", "N -0.272 -1.608 1.202", "Si -1.442 -0.538 1.851", "F 2.255 1.238 -2.463", "H 0.242 2.633 -0.615", "H 0.763 1.449 0.450", "H 1.392 -1.586 -2.033", "H 0.164 -1.390 0.276", "H 0.412 -2.020 1.836", "H -2.160 -1.209 2.970", "H -2.420 -0.198 0.786", "H -0.935 0.753 2.408"]}, "run_times": ["search by a learned potential (OrbMol-v2) plus a model of solvation, 2 runs (14 to 15 atoms): 185 to 1,146 s each on 16 vCPUs (AMD EPYC).", "convergence of saddles, with the descents to their ends, by B3LYP-D4 in C-PCM water, in PySCF, 2 runs (15 atoms): 382 to 394 s each on 4 vCPUs (AMD EPYC, Intel Xeon).", "relaxation of the lowest candidates by B3LYP-D4 in C-PCM water, in PySCF, 8 runs (1 to 15 atoms): 10 to 304 s each on 4 vCPUs (AMD EPYC, Intel Xeon).", "vibrations by B3LYP-D4 in C-PCM water, in PySCF, 6 runs (14 to 15 atoms): 116 to 235 s each on 16 vCPUs (AMD EPYC, Intel Xeon).", "search by a learned potential (OrbMol-v2) plus a model of solvation, 3 runs (2 to 9 atoms): 11 to 204 s each on 4 vCPUs (AMD EPYC).", "vibrations by B3LYP-D4 in C-PCM water, in PySCF, 3 runs (2 to 9 atoms): 7 to 103 s each on 4 vCPUs (AMD EPYC).", "def2-TZVPD single points in PySCF, in four functionals in SMD water, and in ωB97M-V also in C-PCM and a vacuum, 10 runs (1 to 15 atoms): 8 to 337 s each on 4 vCPUs (AMD EPYC).", "ωB97M-V/def2-QZVPPD single point in SMD water, in PySCF, 7 runs (1 to 15 atoms): 3 to 272 s each on 4 vCPUs (AMD EPYC)."]}